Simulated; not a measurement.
{"formula": "CsKTi2Br8", "space_group": "P-1", "property": "band gap", "method": {"name": "HSE06, without phonons or spin–orbit coupling", "program": "dft", "known_error": "In our tests on 44 magnetic insulators of 3d metals, HSE06 missed the measured gap, mostly an edge of absorption, by 0.7 eV on average, and was usually too wide."}, "notes": ["The least direct gap is taken within one spin.", "HSE06 can hold up moments and open a false gap in a compound that is really a metal, as many with one d electron or a mixed valence are.", "Coordinates of k are in the reciprocal axes of the conventional cell.", "The remaining notes are on the crystal's structure and ground state.", "r²SCAN+U+rVV10 can choose the wrong magnetic order, or give one to a crystal that really has none.", "A U can give moments to a compound with one d electron that really has none, as it does the metal SrVO₃, and VO₂, whose ions really pair.", "With a U, an order of the d orbitals can distort a crystal far more than it really does."], "caution": "The crystal's structure or ground state is in some doubt; see the notes after the results.", "values": {"band_gap_eV": 2.41, "gap_type": "indirect, but nearly direct", "valence_top_at": "zone-boundary point k = (−0.5, 0.5, 0.5)", "conduction_bottom_at": "zone-boundary point k = (0.5, −0.5, 0)", "least_direct_gap_eV": 2.42, "least_direct_gap_at": "zone-boundary point k = (−0.5, 0.5, 0.5)", "sizes_of_the_largest_moments_within_atomic_spheres_μB": {"Ti": 0.83}}, "structure": {"cell": {"a": 7.066, "b": 7.131, "c": 10.61, "alpha": 90.2, "beta": 109.18, "gamma": 118.53}, "sites": [["Cs", "1a", 0, 0, 0], ["K", "1g", 0, 0.5, 0.5], ["Ti", "2i", 0.4951, 0.7473, 0.2354], ["Br", "2i", 0.1036, 0.1714, 0.6851], ["Br", "2i", 0.2505, 0.429, 0.3104], ["Br", "2i", 0.3202, 0.6612, 0.9886], ["Br", "2i", 0.4925, 0.9259, 0.6835]], "relaxed_in": "r²SCAN+U+rVV10 (U = 1.4 eV on Ti)", "starting_structure": "a calculated one from the Alexandria database"}, "ground_state": {"method": "r²SCAN+U+rVV10", "program": "dft", "energy_above_hull_meV_per_atom": 108, "band_gap_eV": 1.46, "magnetic_order": "ferromagnetic", "kind_of_order_is_decided_in_this_method": false}, "notes_on_the_results": {"notes": ["Both edges belong to the majority spin.", "The remaining notes are on the crystal's structure and ground state.", "The crystal's relaxation began in space group R-3 with 12 atoms in the primitive cell, and didn't keep that symmetry.", "The magnetic order is undecided, since the lowest states are too close to rank with confidence."]}, "run_times": {"this_property": ["HSE06 single point with band energies (12 atoms, 18 k-points, bands at 6 k-points, spin-polarised): 23 s on 16 vCPUs (AMD EPYC)."]}}